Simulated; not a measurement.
{"material": "amorphous SiO₂/largely crystalline HfO₂ with an oxide layer of 50% C and 50% Y", "family": "dipole layers between amorphous silica and largely crystalline hafnia", "design": {"dopant": "Y", "codopant": "C", "share": 50}, "added_cations_1e14_per_cm2": {"C": 3.63, "Y": 3.63}, "method": "Learned potentials made this structure. NEP89 quenched the two films, and PET-MAD relaxed them, and then, with every mass set to 25 u, melted the middle of the stack at 5000 K, held it at 3200 K for 4.5 ps, cooled it to 1400 K in 9 ps and then to 100 K, and relaxed it. r²SCAN at 500 eV (PAW, Γ point, dipole correction) then relaxed it for up to 12 steps, towards 0.12 eV/Å. Atoms tagged 0 stayed where the potentials put them, and those tagged 2 moved as one body. The undoped stacks' and crystalline oxides' values were calculated beforehand in the DFT code, with the same PAW files. A threshold shift is the vacuum step of a blank, which is the same stack with a layer of HfO₂, less this stack's. In trials with C alone, no chain of bonds joined the silica to the hafnia in 12 of 16 cells. The shift of such a cell is that of two separate faces with the oxide between them, and not of a bonded gate stack. About half of the carbon was free CO₂.", "check_against_measurements": "This method missed its check: for six elements, differences between mean shifts were 0.32 V off, where 0.25 was allowed and predicting no change gives 0.44. That supports a large change's direction, and not its size. The other quantities are unchecked. No measured shift was compared for C. Measured with Y alone, in other stacks: −0.14 V for 0.1 nm of its oxide, and −0.22 V for 0.7 nm (Zheng et al., IEEE Transactions on Electron Devices, 2022).", "limits": "There is no silicon channel, gate metal or fixed charge, and the layer was put at the interface by hand. The potentials have no explicit long-range electrostatics. PET-MAD's energies favour large dipoles more than r²SCAN's do, so it probably exaggerates differences between layers. The slab's free faces can set its gap. The melt's height is fixed by an assumed volume for each oxide, which the added thickness mostly repeats.", "note": "This is one small glass. Its step scatters from glass to glass by 0.6 to 1.2 V, depending on the layer, so only the mean of many is a prediction. A state's shares are as the DFT code divides it among the atoms, and another division would give other shares.", "zero_of_the_shifts": "The blank only adds HfO₂ to HfO₂, which should shift nothing, yet its vacuum step lies 0.26 ± 0.05 V from that of the stack with no layer, for an unknown cause. So the zero of these shifts is unsure by about that much, and those from the blank were mostly more negative than the measured ones.", "threshold_shift_of_all_cells_V": {"mean": -0.481, "standard_error": 0.088, "cells": 124, "mean_from_the_stack_with_no_layer": -0.215}, "r2SCAN": {"vacuum_step_hafnia_less_silica_eV": -0.818, "slab_gap_eV": 4.372, "highest_filled_state_shares": {"O": 0.94, "Si": 0.0, "Hf": 0.02, "Y": 0.02, "C": 0.01}, "lowest_empty_state_shares": {"O": 0.4, "Si": 0.0, "Hf": 0.6, "Y": 0.0, "C": 0.0}, "threshold_shift_V": -0.775, "largest_force_left_eV_per_angstrom": 0.38, "dopants": {"C": {"effective_coordination_number": 2.69, "oxygen_bond_angstrom": 1.254, "share_of_its_oxygens_on_Si": 0.0, "share_of_its_oxygens_on_Hf": 0.18}, "Y": {"effective_coordination_number": 5.37, "oxygen_bond_angstrom": 2.256, "share_of_its_oxygens_on_Si": 0.14, "share_of_its_oxygens_on_Hf": 0.5}}, "Si_O_Si_bridges": 47, "oxygens_on_one_Si": 2, "O_O_bonds": 0}, "structure_from_the_learned_potentials": {"cell_angstrom": [10.5, 10.5, 30.0], "elements": "O O O Si O O Si O O Si Si Si O O Si Si O Si O Si O Si Si Si O O Si O Si O O O Si Si O O Si O O Si O O Si O O O O O O O O O O Si O Si Si O O Si O O O O O O O O Si O O O O O O O Hf Hf Hf Hf Hf Hf O Hf O Hf O O O O Hf O Hf O O O Hf O O Hf O O O O O O Hf Hf O O O O Hf Hf O O O O O O O O O O Hf O O O O O Hf Hf Hf Hf O Hf O Hf O O O O O Hf O O O O Y C Y O O C C O O Y Y O O O O O O C", "tags": "1001000010000011101111011111001000101000010000101111001100011000011101012112222121111112122211222211221111112121212121112122212122112222121212211111111111111111111111", "positions_angstrom": [[1.409, 10.346, 12.806], [1.394, 6.51, 7.532], [8.62, 4.161, 5.274], [0.449, 6.556, 11.128], [8.257, 10.079, 8.814], [5.277, 7.773, 5.746], [3.845, 8.242, 6.314], [9.301, 0.424, 6.712], [5.005, 8.373, 10.248], [4.896, 7.31, 9.024], [1.675, 0.043, 8.9], [8.517, 4.153, 8.402], [9.757, 8.275, 7.446], [2.667, 0.768, 7.863], [8.366, 9.96, 10.454], [7.041, 2.271, 11.142], [5.7, 2.355, 12.069], [6.628, 7.547, 6.6], [4.271, 5.959, 9.71], [2.722, 0.205, 11.905], [4.048, 2.219, 10.023], [7.4, 7.598, 12.224], [4.367, 3.67, 6.317], [4.642, 8.286, 11.835], [9.864, 9.956, 11.139], [9.847, 5.513, 11.722], [8.366, 4.976, 11.304], [0.637, 7.845, 12.127], [2.022, 5.938, 6.149], [6.277, 7.185, 8.167], [7.752, 8.536, 10.918], [3.202, 4.806, 6.182], [3.911, 0.792, 6.852], [8.727, 9.536, 7.363], [6.543, 2.6, 9.619], [3.847, 7.892, 7.918], [0.085, 9.339, 12.465], [3.892, 2.138, 5.894], [4.679, 3.568, 7.906], [0.535, 7.675, 8.252], [0.061, 2.708, 6.443], [8.066, 3.413, 11.694], [7.195, 4.681, 5.944], [7.486, 8.92, 6.532], [1.434, 8.998, 8.496], [0.747, 5.16, 5.432], [9.917, 9.61, 13.907], [3.81, 9.864, 6.071], [0.006, 7.118, 9.68], [7.636, 0.764, 11.127], [5.967, 8.184, 12.738], [3.154, 1.703, 12.362], [7.202, 4.192, 7.482], [10.064, 4.243, 6.094], [7.233, 6.03, 11.78], [3.44, 5.698, 11.103], [5.148, 2.332, 8.835], [7.341, 6.294, 5.883], [0.371, 0.977, 8.698], [4.189, 2.688, 11.571], [2.263, 0.08, 10.386], [2.702, 7.331, 5.56], [9.688, 4.899, 7.545], [8.979, 2.593, 8.519], [5.714, 4.137, 5.466], [1.834, 5.738, 10.935], [3.837, 4.254, 11.726], [8.298, 5.002, 9.706], [9.943, 1.676, 7.567], [3.782, 6.937, 12.097], [5.21, 1.019, 7.848], [3.872, 9.639, 12.264], [9.979, 0.84, 24.726], [6.44, 7.133, 20.73], [6.754, 1.893, 20.492], [1.23, 3.233, 22.71], [2.983, 4.65, 23.191], [1.23, 1.987, 24.298], [8.236, 7.232, 24.301], [9.867, 5.816, 19.439], [6.482, 4.651, 23.19], [8.267, 3.142, 20.643], [4.715, 9.459, 18.904], [8.149, 8.368, 20.567], [9.903, 7.145, 20.908], [3.064, 0.2, 18.959], [2.878, 7.043, 20.488], [8.241, 8.481, 22.718], [9.884, 1.99, 20.562], [1.232, 5.76, 22.911], [9.983, 9.896, 23.204], [1.234, 8.482, 22.718], [1.111, 3.19, 20.585], [9.985, 9.628, 21.021], [9.986, 8.528, 24.68], [2.981, 8.53, 24.674], [8.231, 1.985, 24.296], [2.98, 3.283, 24.666], [3.004, 3.95, 20.946], [6.527, 5.674, 19.27], [9.98, 3.281, 24.671], [4.731, 0.512, 22.907], [9.126, 1.832, 17.672], [5.261, 3.974, 18.958], [6.392, 9.616, 21.084], [4.329, 1.304, 20.03], [4.644, 8.149, 20.528], [2.79, 6.094, 18.47], [4.733, 5.764, 22.903], [0.945, 6.935, 18.906], [6.479, 3.282, 24.662], [1.89, 9.258, 15.962], [2.98, 9.898, 23.2], [6.279, 0.346, 19.262], [2.986, 6.088, 24.719], [6.512, 4.452, 21.094], [8.234, 0.508, 22.912], [10.052, 4.495, 21.073], [1.371, 9.57, 18.96], [3.389, 1.538, 17.391], [2.981, 0.842, 24.722], [4.71, 6.662, 18.894], [1.229, 0.51, 22.913], [4.729, 3.238, 22.707], [6.481, 9.899, 23.199], [8.298, 4.418, 19.136], [6.483, 6.088, 24.718], [1.569, 1.753, 19.202], [8.237, 3.233, 22.71], [8.234, 5.761, 22.907], [1.954, 2.931, 17.455], [4.878, 3.077, 20.642], [4.73, 1.988, 24.292], [4.734, 7.234, 24.297], [9.982, 6.086, 24.723], [9.983, 4.648, 23.195], [8.241, 6.964, 18.952], [1.233, 7.233, 24.302], [6.524, 5.217, 17.22], [6.484, 8.53, 24.671], [2.972, 9.597, 21.003], [4.732, 8.486, 22.715], [6.479, 0.841, 24.72], [1.21, 8.277, 20.554], [8.939, 1.488, 15.445], [8.034, 9.812, 19.096], [6.284, 4.641, 15.153], [0.4, 7.597, 16.101], [10.047, 0.315, 19.122], [6.779, 5.478, 15.954], [8.864, 8.201, 15.329], [6.888, 9.766, 15.476], [2.494, 7.328, 16.868], [1.572, 8.068, 16.316], [9.198, 1.144, 16.609], [9.778, 10.397, 16.754], [8.488, 7.681, 13.352], [0.736, 0.466, 15.05], [5.322, 3.205, 16.935], [7.48, 6.503, 15.68], [5.686, 1.155, 14.883], [1.054, 4.365, 18.876], [6.237, 1.415, 17.649], [1.117, 2.393, 15.841], [3.225, 4.454, 17.256], [6.3, 0.234, 15.207]]}, "structure_after_r2SCAN": {"cell_angstrom": [10.5, 10.5, 30.0], "elements": "O O O Si O O Si O O Si Si Si O O Si Si O Si O Si O Si Si Si O O Si O Si O O O Si Si O O Si O O Si O O Si O O O O O O O O O O Si O Si Si O O Si O O O O O O O O Si O O O O O O O Hf Hf Hf Hf Hf Hf O Hf O Hf O O O O Hf O Hf O O O Hf O O Hf O O O O O O Hf Hf O O O O Hf Hf O O O O O O O O O O Hf O O O O O Hf Hf Hf Hf O Hf O Hf O O O O O Hf O O O O Y C Y O O C C O O Y Y O O O O O O C", "tags": "1001000010000011101111011111001000101000010000101111001100011000011101012112222121111112122211222211221111112121212121112122212122112222121212211111111111111111111111", "positions_angstrom": [[1.395, 10.361, 12.765], [1.394, 6.51, 7.532], [8.62, 4.161, 5.274], [0.434, 6.552, 11.114], [8.257, 10.079, 8.814], [5.277, 7.773, 5.746], [3.845, 8.242, 6.314], [9.301, 0.424, 6.712], [5.007, 8.373, 10.245], [4.896, 7.31, 9.024], [1.675, 0.043, 8.9], [8.517, 4.153, 8.402], [9.757, 8.275, 7.446], [2.667, 0.768, 7.863], [8.369, 9.957, 10.459], [7.039, 2.264, 11.144], [5.693, 2.378, 12.061], [6.628, 7.547, 6.6], [4.263, 5.961, 9.704], [2.721, 0.211, 11.896], [4.044, 2.224, 10.014], [7.385, 7.584, 12.272], [4.367, 3.67, 6.317], [4.627, 8.286, 11.83], [9.89, 9.97, 11.082], [9.828, 5.517, 11.706], [8.347, 4.975, 11.302], [0.619, 7.848, 12.095], [2.022, 5.938, 6.149], [6.277, 7.185, 8.167], [7.791, 8.537, 10.986], [3.202, 4.806, 6.182], [3.911, 0.792, 6.852], [8.727, 9.536, 7.363], [6.542, 2.595, 9.618], [3.847, 7.892, 7.918], [0.087, 9.351, 12.423], [3.892, 2.138, 5.894], [4.679, 3.568, 7.906], [0.535, 7.675, 8.252], [0.061, 2.708, 6.443], [8.07, 3.408, 11.682], [7.195, 4.681, 5.944], [7.486, 8.92, 6.532], [1.434, 8.998, 8.496], [0.747, 5.16, 5.432], [9.881, 9.592, 13.838], [3.81, 9.864, 6.071], [-0.008, 7.104, 9.662], [7.624, 0.754, 11.125], [5.941, 8.177, 12.737], [3.151, 1.708, 12.352], [7.202, 4.192, 7.482], [10.064, 4.243, 6.094], [7.209, 6.03, 11.764], [3.424, 5.702, 11.091], [5.148, 2.332, 8.835], [7.341, 6.294, 5.883], [0.371, 0.977, 8.698], [4.183, 2.692, 11.561], [2.281, 0.08, 10.372], [2.702, 7.331, 5.56], [9.688, 4.899, 7.545], [8.979, 2.593, 8.519], [5.714, 4.137, 5.466], [1.82, 5.737, 10.913], [3.818, 4.257, 11.718], [8.282, 5.0, 9.702], [9.943, 1.676, 7.567], [3.758, 6.941, 12.083], [5.21, 1.019, 7.848], [3.864, 9.643, 12.248], [9.891, 1.05, 24.639], [6.373, 7.36, 20.648], [6.677, 2.134, 20.386], [1.142, 3.443, 22.623], [2.894, 4.86, 23.104], [1.141, 2.198, 24.21], [8.147, 7.442, 24.214], [9.79, 6.035, 19.322], [6.393, 4.862, 23.103], [8.17, 3.392, 20.55], [4.641, 9.689, 18.832], [8.081, 8.589, 20.485], [9.836, 7.362, 20.799], [2.998, 0.431, 18.887], [2.795, 7.279, 20.411], [8.153, 8.692, 22.631], [9.775, 2.232, 20.424], [1.143, 5.971, 22.823], [9.894, 10.107, 23.117], [1.145, 8.692, 22.63], [1.007, 3.412, 20.48], [9.909, 9.847, 20.933], [9.897, 8.739, 24.593], [2.893, 8.741, 24.587], [8.143, 2.196, 24.209], [2.891, 3.493, 24.579], [2.911, 4.178, 20.834], [6.449, 5.926, 19.166], [9.892, 3.492, 24.584], [4.642, 0.722, 22.82], [9.036, 1.965, 17.487], [5.203, 4.202, 18.862], [6.302, 9.833, 21.001], [4.26, 1.528, 19.973], [4.575, 8.382, 20.455], [2.746, 6.338, 18.392], [4.644, 5.975, 22.816], [0.882, 7.141, 18.788], [6.39, 3.492, 24.574], [1.936, 9.56, 15.896], [2.891, 10.109, 23.113], [6.206, 0.563, 19.196], [2.898, 6.298, 24.632], [6.426, 4.686, 21.003], [8.145, 0.719, 22.824], [9.948, 4.726, 20.976], [1.301, 9.79, 18.877], [3.373, 1.821, 17.358], [2.892, 1.052, 24.635], [4.638, 6.903, 18.851], [1.14, 0.72, 22.826], [4.64, 3.448, 22.62], [6.392, 10.11, 23.112], [8.195, 4.647, 19.006], [6.394, 6.298, 24.631], [1.5, 1.966, 19.118], [8.148, 3.443, 22.622], [8.145, 5.972, 22.82], [1.892, 3.154, 17.365], [4.79, 3.312, 20.55], [4.641, 2.198, 24.204], [4.646, 7.445, 24.21], [9.893, 6.297, 24.636], [9.894, 4.858, 23.108], [8.169, 7.208, 18.862], [1.144, 7.444, 24.215], [6.317, 5.652, 17.07], [6.395, 8.74, 24.584], [2.886, 9.833, 20.917], [4.644, 8.697, 22.628], [6.39, 1.052, 24.633], [1.132, 8.498, 20.465], [8.96, 1.514, 15.269], [7.965, 10.038, 19.036], [6.916, 4.326, 15.429], [0.596, 7.77, 15.961], [9.977, 0.538, 19.029], [7.167, 5.383, 16.09], [9.006, 8.162, 15.379], [7.001, 9.614, 15.623], [2.634, 7.698, 16.873], [1.702, 8.351, 16.244], [9.163, 1.226, 16.471], [9.762, 10.5, 16.681], [8.385, 7.586, 13.474], [0.647, 0.634, 14.928], [5.296, 3.372, 16.887], [8.136, 6.182, 15.902], [5.703, 0.825, 14.732], [0.906, 4.544, 18.771], [6.178, 1.58, 17.549], [1.111, 2.523, 15.759], [3.124, 4.711, 17.181], [6.361, -0.005, 15.186]]}, "run_times": ["melt and quench of 2 cells with the learned potential PET-MAD, 64 runs (166 atoms): 2,106 to 6,745 s each on 4 vCPUs (AMD EPYC, Intel Xeon).", "r²SCAN relaxation, 125 runs (166 atoms): 161 to 999 s each on 16 vCPUs (AMD EPYC, Intel Xeon).", "HSE06 single point, 4 runs (166 atoms): 435 to 1,223 s each on 16 vCPUs (AMD EPYC, Intel Xeon)."]}